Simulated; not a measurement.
{"formula": "LaY4Rh5", "space_group": "P4/mmm", "property": "plasma frequency and Fermi velocity", "method": {"name": "r²SCAN", "program": "The DFT code and BoltzTraP2 26.3.1", "known_error": "In our tests on 28 metals, its plasma frequencies missed the measured ones by 13% in the median and were mostly too high, most of all in the magnets Fe and FeSn, at 1.7 and 2.6 times the measured."}, "notes": ["The sums over the Fermi surface are at 300 K, without spin–orbit coupling. The plasma frequency is Drude's, unscreened. All electrons are taken to have one mean free path λ, which isn't calculated. Correlations that make electrons heavier are left out."], "caution": "Some of these results are doubtful; see the notes after them.", "values": {"plasma_frequency_eV": 4.02, "rms_fermi_velocity_1e5_m_per_s": 5.1, "resistivity_times_mean_free_path_1e-16_ohm_m2": 17.3, "lowest_plasma_frequency_eV": 3.96, "highest_plasma_frequency_eV": 4.16, "resistivity_times_mean_free_path_along_best_axis_1e-16_ohm_m2": 16.6, "resistivity_times_mean_free_path_along_worst_axis_1e-16_ohm_m2": 18.7}, "structure": {"cell": {"a": 3.423, "c": 17.508}, "sites": [["La", "1a", 0, 0, 0], ["Y", "2g", 0, 0, 0.2054], ["Y", "2g", 0, 0, 0.4019], ["Rh", "1d", 0.5, 0.5, 0.5], ["Rh", "2h", 0.5, 0.5, 0.1103], ["Rh", "2h", 0.5, 0.5, 0.3043]], "relaxed_in": "r²SCAN", "starting_structure": "a calculated one from the Alexandria database"}, "ground_state": {"method": "r²SCAN", "program": "dft", "energy_above_hull_meV_per_atom": 42, "magnetic_order": "none"}, "notes_on_the_results": {"notes": ["The plasma frequency is 3.96 eV in the ab plane and 4.16 along c, with a root mean square of 4.02. On their own k-mesh, these sums have 0.49 states per eV and atom at the Fermi level.", "The resistivity times λ is 16.6 × 10⁻¹⁶ Ω m² in the ab plane and 18.7 along c, with a harmonic mean of 17.3.", "These figures aren't quite converged: between the two densest k-meshes that were used, the lowest, the middle and the highest plasma frequency differ by 0.20, 0.20 and 0.02 eV, and their root mean square by 3%.", "A check of the slopes at some points suggests that the interpolation makes the plasma frequency about 4% too low."]}, "run_times": {"this_property": ["r²SCAN single point with band energies (10 atoms, 256 k-points, bands at 56 k-points): 18 s on 4 vCPUs (AMD EPYC).", "r²SCAN single point with band energies, 26 runs (10 atoms, 256 k-points): from 9 s (bands at 126 k-points) to 36 s (bands at 1,106 k-points) on 16 vCPUs (AMD EPYC), summing to 11 min.", "BoltzTraP2, band interpolation and Boltzmann transport, 5 runs (10 atoms, 11 bands): from 7 s (275 irreducible k-points) to 31 s (1,680 irreducible k-points) on 4 vCPUs (AMD EPYC), summing to 63 s.", "BoltzTraP2, band interpolation and Boltzmann transport, 2 runs (10 atoms, 11 bands): 4.6 min (4,466 irreducible k-points) and 11 min (12,168 irreducible k-points) on 32 vCPUs.", "Together these used 11 vCPU-hours."]}}